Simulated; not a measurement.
{"material": "amorphous SiO₂/largely crystalline HfO₂ with an oxide layer of Ti, at 10.9×10¹⁴ cations/cm²", "family": "thinner and thicker dipole layers between amorphous silica and largely crystalline hafnia", "design": {"dopant": "Ti", "codopant": null, "share": 50, "cations": 12}, "added_cations_1e14_per_cm2": {"Ti": 10.88}, "method": "Learned potentials made this structure. NEP89 quenched the two films, and PET-MAD relaxed them, and then, with every mass set to 25 u, melted the middle of the stack at 5000 K, held it at 3200 K for 4.5 ps, cooled it to 1400 K in 9 ps and then to 100 K, and relaxed it. r²SCAN at 500 eV (PAW, Γ point, dipole correction) then relaxed it for up to 12 steps, towards 0.12 eV/Å. Atoms tagged 0 stayed where the potentials put them, and those tagged 2 moved as one body. The undoped stacks' and crystalline oxides' values were calculated beforehand in the DFT code, with the same PAW files. A threshold shift is the vacuum step of a blank, which is the same stack with a layer of HfO₂, less this stack's. The blank's layer has as many cations as this one. What HSE06 adds to the blank is taken from a blank with eight. No cell was tested for whether bonds still join the silica to the hafnia.", "check_against_measurements": "At this dose the method failed its check. With La, Al and Y, mean shifts from the blank were 0.37 V off, where predicting no shift gives 0.29, though the three came out in the measured order. From the stack with no layer, which wasn't the check's zero, they were 0.20 V off. The measured values were interpolated or scaled from other doses, and the other elements and quantities are unchecked at this one. Measured with Ti alone, in other stacks: about +0.25 V for 1 nm of its oxide (Maeng et al., Applied Physics Letters 96, 082905, 2010).", "limits": "There is no silicon channel, gate metal or fixed charge, and the layer was put at the interface by hand. The potentials have no explicit long-range electrostatics. PET-MAD's energies favour large dipoles more than r²SCAN's do, so it probably exaggerates differences between layers. The slab's free faces can set its gap. The melt's height is fixed by an assumed volume for each oxide, which the added thickness mostly repeats.", "note": "This is one small glass. Its step scatters from glass to glass by 0.6 to 1.2 V, depending on the layer, so only the mean of many is a prediction. A state's shares are as the DFT code divides it among the atoms, and another division would give other shares.", "zero_of_the_shifts": "The blank only adds HfO₂ to HfO₂, which should shift nothing, yet its vacuum step lies 0.41 ± 0.05 V from that of the stack with no layer, for an unknown cause. So the zero of these shifts is unsure by about that much, and those from the blank were mostly more negative than the measured ones. This layer's mean shift is negative from the blank and positive from the stack with no layer, so the calculation doesn't show which way it moves a threshold.", "threshold_shift_of_all_cells_V": {"mean": -0.198, "standard_error": 0.073, "cells": 126, "mean_from_the_stack_with_no_layer": 0.211}, "r2SCAN": {"vacuum_step_hafnia_less_silica_eV": -2.337, "slab_gap_eV": 3.054, "highest_filled_state_shares": {"O": 0.94, "Si": 0.02, "Hf": 0.01, "Ti": 0.03}, "lowest_empty_state_shares": {"O": 0.21, "Si": 0.0, "Hf": 0.06, "Ti": 0.72}, "threshold_shift_V": 1.636, "largest_force_left_eV_per_angstrom": 0.091, "dopants": {"Ti": {"effective_coordination_number": 4.57, "oxygen_bond_angstrom": 1.889, "share_of_its_oxygens_on_Si": 0.22, "share_of_its_oxygens_on_Hf": 0.59}}, "Si_O_Si_bridges": 43, "oxygens_on_one_Si": 10, "O_O_bonds": 0}, "structure_from_the_learned_potentials": {"cell_angstrom": [10.5, 10.5, 30.0], "elements": "O O O O O O Si Si O Si Si O Si Si O O O Si O O O O O Si O Si O O O O O O Si O O Si Si Si O Si O O O O Si O O O Si O O Si Si Si O Si O O O Si O Si O O O Si O O O Si O O O Hf O Hf O O Hf O O O O O Hf Hf O O O O O O Hf O Hf O O O O Hf O O O O O O Hf Hf Hf Hf O O Hf O O O Hf Hf O O O Hf O O O Hf Hf Hf O Hf O O O Hf Hf O O Hf O O O O O Hf Ti O O O O Ti Ti Ti O O Ti O O Ti O O O O Ti O O O Ti Ti O O Ti O O Ti O Ti O O O O", "tags": "010010110101110000001111100001100101110110010101000011100010001111111111211221122212122212112112111122211112121122222122212122222121121112112111111111111111111111111111111111111111", "positions_angstrom": [[6.141, 8.973, 7.307], [8.858, 3.434, 15.3], [9.391, 1.949, 9.067], [10.166, 5.298, 6.261], [1.22, 7.771, 9.79], [6.963, 2.756, 8.419], [8.316, 3.202, 9.202], [2.152, 0.866, 11.538], [1.742, 6.793, 5.489], [4.805, 8.804, 10.371], [8.683, 5.002, 6.867], [9.096, 0.334, 11.174], [6.205, 5.643, 12.541], [7.367, 2.874, 12.198], [5.403, 3.307, 6.462], [3.148, 7.397, 7.666], [1.824, 9.548, 7.99], [3.17, 6.574, 6.261], [3.683, 3.306, 8.439], [4.172, 9.455, 9.056], [6.189, 1.758, 12.225], [6.787, 4.159, 13.076], [9.699, 0.751, 16.106], [3.492, 2.551, 9.85], [5.627, 7.504, 9.902], [0.199, 6.823, 6.011], [8.494, 9.266, 6.583], [4.538, 7.1, 5.532], [6.724, 8.22, 5.012], [4.895, 6.177, 13.292], [7.909, 3.38, 10.753], [7.877, 6.436, 6.646], [0.592, 8.653, 8.577], [3.34, 3.552, 13.804], [10.077, 9.801, 9.06], [9.051, 0.416, 9.549], [2.386, 7.304, 10.828], [5.133, 0.88, 11.411], [7.638, 0.006, 8.821], [0.286, 10.402, 15.257], [7.646, 9.932, 14.343], [3.407, 5.007, 6.512], [8.854, 4.558, 8.44], [1.568, 7.024, 12.177], [5.357, 8.448, 5.95], [7.313, 6.825, 12.71], [4.016, 9.436, 6.292], [1.353, 3.383, 15.745], [8.147, 7.855, 5.801], [7.968, 3.675, 6.181], [6.979, 1.038, 6.474], [7.304, 10.127, 7.294], [2.368, 3.462, 12.542], [4.976, 6.014, 9.826], [3.673, 0.615, 12.098], [4.506, 4.257, 7.428], [0.11, 7.644, 7.413], [5.345, 5.358, 8.342], [5.73, 9.888, 11.131], [3.329, 9.028, 7.74], [9.567, 7.525, 5.033], [6.842, 2.643, 6.809], [1.196, 4.571, 12.669], [10.239, 0.363, 13.749], [3.504, 8.414, 11.26], [10.09, 10.119, 12.266], [3.359, 6.142, 10.148], [2.298, 1.424, 9.994], [5.776, 5.24, 11.006], [1.261, 6.021, 13.407], [4.87, 1.719, 10.052], [1.108, 10.13, 11.656], [10.292, 3.56, 24.986], [1.338, 6.535, 20.896], [10.25, 5.226, 21.393], [10.29, 10.25, 23.461], [5.041, 9.132, 23.174], [6.785, 5.16, 21.289], [5.09, 6.317, 20.792], [5.04, 6.41, 22.975], [5.041, 3.881, 23.165], [6.789, 3.561, 24.984], [1.45, 5.123, 19.5], [8.54, 9.136, 23.168], [4.911, 1.198, 20.78], [6.79, 4.999, 23.455], [10.293, 6.366, 24.926], [10.288, 1.117, 24.938], [3.364, 2.581, 20.829], [1.54, 9.131, 23.169], [10.365, 2.403, 21.172], [3.212, 5.533, 21.317], [1.54, 7.658, 24.558], [3.009, 3.756, 17.7], [5.479, 1.717, 17.146], [8.541, 3.886, 23.172], [7.017, 8.37, 17.471], [3.161, 8.975, 17.579], [8.667, 5.165, 19.415], [3.198, 4.443, 15.604], [5.048, 1.16, 22.977], [8.54, 6.413, 22.972], [3.288, 8.806, 24.988], [6.892, 7.732, 20.444], [3.241, 10.472, 21.24], [10.019, 7.684, 20.62], [6.819, 4.091, 19.113], [1.54, 2.412, 24.563], [6.854, 9.428, 19.132], [5.04, 7.66, 24.561], [5.603, 2.292, 19.222], [8.285, 2.702, 19.822], [10.293, 4.997, 23.455], [3.291, 6.364, 24.93], [1.545, 6.408, 22.972], [10.289, 8.808, 24.985], [3.29, 10.245, 23.46], [10.17, 3.811, 19.737], [6.79, 6.367, 24.929], [6.791, 8.809, 24.987], [8.542, 1.165, 22.977], [1.558, 1.241, 20.822], [1.542, 3.878, 23.168], [4.957, 10.223, 19.383], [3.292, 3.558, 24.985], [3.292, 4.996, 23.455], [8.54, 7.663, 24.557], [5.042, 2.413, 24.559], [3.293, 1.116, 24.93], [8.74, 1.073, 20.882], [1.537, 1.158, 22.98], [4.252, 7.765, 19.802], [4.806, 4.743, 19.554], [6.791, 10.251, 23.462], [8.442, 6.497, 20.858], [10.433, 10.408, 21.347], [1.351, 0.092, 19.092], [8.541, 2.412, 24.564], [6.807, 0.294, 21.213], [1.496, 2.639, 19.317], [6.795, 1.118, 24.937], [10.348, 8.259, 17.901], [6.787, 5.484, 15.341], [1.662, 2.136, 17.309], [6.8, 3.726, 15.47], [5.047, 0.031, 15.818], [1.778, 8.282, 20.049], [8.76, 10.055, 19.478], [10.453, 6.287, 14.312], [3.278, 9.194, 19.347], [0.054, 9.129, 19.374], [10.396, 7.223, 16.118], [9.05, 5.833, 16.802], [8.588, 7.754, 15.422], [3.027, 4.03, 19.532], [6.859, 0.284, 17.545], [3.221, 3.547, 11.12], [6.675, 9.601, 15.891], [6.934, 1.74, 15.265], [2.551, 6.06, 14.407], [1.556, 2.05, 12.456], [0.543, 8.837, 15.387], [10.237, 4.413, 16.266], [6.011, 8.037, 15.152], [0.986, 5.839, 16.607], [3.356, 8.752, 14.821], [8.634, 1.621, 14.732], [8.082, 8.159, 13.738], [4.257, 6.084, 16.173], [6.621, 5.869, 18.136], [4.283, 7.127, 14.756], [10.253, 3.342, 17.731], [9.445, 8.685, 12.628], [7.313, 6.619, 16.68], [3.482, 1.247, 17.362], [3.272, 9.99, 16.084], [8.579, 2.229, 13.009], [4.969, 3.303, 15.806], [6.976, 3.327, 17.294], [1.705, 0.587, 15.733]]}, "structure_after_r2SCAN": {"cell_angstrom": [10.5, 10.5, 30.0], "elements": "O O O O O O Si Si O Si Si O Si Si O O O Si O O O O O Si O Si O O O O O O Si O O Si Si Si O Si O O O O Si O O O Si O O Si Si Si O Si O O O Si O Si O O O Si O O O Si O O O Hf O Hf O O Hf O O O O O Hf Hf O O O O O O Hf O Hf O O O O Hf O O O O O O Hf Hf Hf Hf O O Hf O O O Hf Hf O O O Hf O O O Hf Hf Hf O Hf O O O Hf Hf O O Hf O O O O O Hf Ti O O O O Ti Ti Ti O O Ti O O Ti O O O O Ti O O O Ti Ti O O Ti O O Ti O Ti O O O O", "tags": "010010110101110000001111100001100101110110010101000011100010001111111111211221122212122212112112111122211112121122222122212122222121121112112111111111111111111111111111111111111111", "positions_angstrom": [[6.141, 8.973, 7.307], [8.889, 3.403, 15.241], [9.391, 1.949, 9.067], [10.166, 5.298, 6.261], [1.229, 7.761, 9.772], [6.963, 2.756, 8.419], [8.322, 3.201, 9.19], [2.167, 0.828, 11.493], [1.742, 6.793, 5.489], [4.806, 8.785, 10.362], [8.683, 5.002, 6.867], [9.095, 0.31, 11.16], [6.246, 5.59, 12.495], [7.401, 2.83, 12.168], [5.403, 3.307, 6.462], [3.148, 7.397, 7.666], [1.824, 9.548, 7.99], [3.17, 6.574, 6.261], [3.683, 3.306, 8.439], [4.172, 9.455, 9.056], [6.216, 1.731, 12.192], [6.82, 4.11, 13.065], [9.773, 0.719, 16.05], [3.5, 2.519, 9.822], [5.633, 7.483, 9.913], [0.199, 6.823, 6.011], [8.494, 9.266, 6.583], [4.538, 7.1, 5.532], [6.724, 8.22, 5.012], [4.94, 6.115, 13.254], [7.926, 3.38, 10.744], [7.877, 6.436, 6.646], [0.592, 8.653, 8.577], [3.368, 3.501, 13.732], [10.077, 9.801, 9.06], [9.05, 0.415, 9.537], [2.392, 7.283, 10.803], [5.15, 0.855, 11.381], [7.638, 0.006, 8.821], [0.327, 10.344, 15.178], [7.714, 9.867, 14.281], [3.407, 5.007, 6.512], [8.854, 4.558, 8.44], [1.557, 6.99, 12.136], [5.357, 8.448, 5.95], [7.372, 6.746, 12.652], [4.016, 9.436, 6.292], [1.399, 3.325, 15.651], [8.147, 7.855, 5.801], [7.968, 3.675, 6.181], [6.979, 1.038, 6.474], [7.304, 10.127, 7.294], [2.371, 3.415, 12.489], [4.986, 5.994, 9.824], [3.687, 0.596, 12.067], [4.506, 4.257, 7.428], [0.11, 7.644, 7.413], [5.345, 5.358, 8.342], [5.742, 9.861, 11.121], [3.329, 9.028, 7.74], [9.567, 7.525, 5.033], [6.842, 2.643, 6.809], [1.2, 4.521, 12.623], [10.265, 0.315, 13.688], [3.505, 8.393, 11.251], [10.112, 10.076, 12.207], [3.372, 6.119, 10.145], [2.316, 1.384, 9.954], [5.801, 5.189, 10.974], [1.272, 5.972, 13.346], [4.884, 1.694, 10.025], [1.127, 10.088, 11.602], [10.349, 3.492, 24.856], [1.403, 6.46, 20.762], [10.317, 5.154, 21.27], [10.347, 10.183, 23.331], [5.098, 9.065, 23.044], [6.852, 5.084, 21.172], [5.156, 6.238, 20.64], [5.097, 6.343, 22.844], [5.098, 3.813, 23.034], [6.846, 3.494, 24.854], [1.506, 5.051, 19.375], [8.597, 9.068, 23.038], [4.971, 1.113, 20.65], [6.848, 4.932, 23.325], [10.35, 6.299, 24.796], [10.345, 1.05, 24.808], [3.424, 2.487, 20.714], [1.597, 9.063, 23.039], [10.427, 2.322, 21.061], [3.271, 5.453, 21.196], [1.597, 7.591, 24.428], [3.058, 3.688, 17.599], [5.535, 1.662, 17.024], [8.598, 3.818, 23.042], [7.037, 8.297, 17.394], [3.216, 8.908, 17.464], [8.739, 5.086, 19.299], [3.245, 4.398, 15.516], [5.105, 1.092, 22.847], [8.598, 6.345, 22.842], [3.345, 8.739, 24.858], [6.95, 7.675, 20.341], [3.293, 10.384, 21.119], [10.074, 7.598, 20.487], [6.882, 4.002, 19.001], [1.598, 2.344, 24.433], [6.911, 9.368, 19.03], [5.097, 7.592, 24.431], [5.671, 2.202, 19.112], [8.348, 2.63, 19.72], [10.35, 4.93, 23.325], [3.348, 6.296, 24.8], [1.602, 6.34, 22.842], [10.346, 8.74, 24.855], [3.348, 10.177, 23.33], [10.229, 3.738, 19.629], [6.847, 6.3, 24.799], [6.848, 8.741, 24.857], [8.599, 1.098, 22.847], [1.619, 1.16, 20.7], [1.6, 3.811, 23.038], [5.01, 10.138, 19.265], [3.349, 3.49, 24.855], [3.349, 4.929, 23.325], [8.597, 7.595, 24.427], [5.099, 2.346, 24.429], [3.35, 1.048, 24.799], [8.801, 1.002, 20.756], [1.594, 1.091, 22.85], [4.29, 7.68, 19.695], [4.864, 4.637, 19.452], [6.848, 10.183, 23.332], [8.494, 6.425, 20.727], [10.492, 10.329, 21.229], [1.403, 0.025, 18.966], [8.598, 2.345, 24.434], [6.867, 0.225, 21.092], [1.555, 2.565, 19.216], [6.852, 1.05, 24.807], [10.382, 8.204, 17.786], [6.814, 5.451, 15.293], [1.707, 2.059, 17.209], [6.827, 3.69, 15.34], [5.105, -0.009, 15.705], [1.818, 8.218, 19.933], [8.821, 9.992, 19.358], [10.462, 6.224, 14.254], [3.326, 9.12, 19.227], [0.105, 9.06, 19.268], [10.419, 7.165, 16.035], [9.095, 5.773, 16.727], [8.599, 7.702, 15.366], [3.084, 3.947, 19.423], [6.917, 0.221, 17.432], [3.216, 3.517, 11.078], [6.725, 9.533, 15.804], [6.978, 1.699, 15.163], [2.566, 6.009, 14.338], [1.56, 2.003, 12.415], [0.549, 8.777, 15.286], [10.304, 4.359, 16.17], [6.012, 8.002, 15.069], [1.023, 5.789, 16.542], [3.369, 8.713, 14.719], [8.693, 1.592, 14.682], [8.146, 8.092, 13.66], [4.289, 6.049, 16.107], [6.663, 5.829, 18.119], [4.311, 7.088, 14.69], [10.319, 3.272, 17.628], [9.498, 8.625, 12.553], [7.361, 6.547, 16.635], [3.537, 1.193, 17.269], [3.339, 9.946, 15.976], [8.63, 2.191, 12.96], [5.017, 3.268, 15.714], [7.007, 3.269, 17.187], [1.756, 0.518, 15.636]]}, "run_times": ["melt and quench of 2 cells with the learned potential PET-MAD, 64 runs (180 atoms): 2,387 to 5,662 s each on 4 vCPUs (AMD EPYC, Intel Xeon).", "r²SCAN relaxation, 128 runs (180 atoms): 97 to 650 s each on 16 vCPUs (AMD EPYC, Intel Xeon).", "HSE06 single point, 4 runs (180 atoms): 464 to 600 s each on 16 vCPUs (AMD EPYC)."]}